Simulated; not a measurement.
{"stack": "amorphous Al₂O₃ between TaN(001) electrodes", "series": ["Interstitial O, in a stack of amorphous Al₂O₃ between TaN(001) electrodes, by its depth", "Interstitial O inside the electrode, for amorphous Al₂O₃ between electrodes, by the electrode"], "model": "The clean cell has 315 atoms and an area of 126 Å², with sides of 11.2 and 11.2 Å. It repeats the electrode and the oxide with no vacuum, so it's a shorted capacitor with two interfaces, whose outer planes of metal are 17.7 Å apart. The electrode is 5 atomic planes of stoichiometric rock-salt TaN(001). It has r²SCAN's lattice. The oxide has its exact formula, with no further oxygen for the electrode. So thin a glass lies partly in layers along the electrodes. The learned potential PET-MAD melted the oxide and cooled it over 19 ps to its bulk's density, with springs that kept the electrode whole and the layers from mixing. r²SCAN took one of 2 such stacks, in which less space charge was frozen than in the lowest, tried 14 local disturbances on it (none of the last round lowered it by over 0.06 eV), and relaxed its atoms and period. It is one model, and a real interface has many structures. A barrier comes from a straight line through the oxide's inner potentials, extended towards the metal, though in a glass they can bend. ", "method": "Plane-wave PAW DFT, with waves that fade out about a cutoff of 510 eV and end at 561, a shifted 2×2×1 k-mesh and 0.2 eV of Gaussian smearing, extrapolated to none. The meta-GGA r²SCAN relaxed all the atoms. The screened hybrid HSE06, the meta-GGA LAK and the GGA PBEsol are single points on its structures. Each functional's last run had a search for lower electronic states, and a free spin unless a note says otherwise. A hybrid gives the oxide the widest gap of these, and is the least suited to the metal. The learned potential PET-MAD tried it in 14 voids of this region, and relaxed 36 more starts around the best. r²SCAN relaxed 6 of the resulting forms. Before r²SCAN's lowest form was chosen, another learned potential relaxed 64 distortions of the best so far, and r²SCAN relaxed 3 of the new forms that it gave. The lattice is the clean stack's. Every formation energy includes r²SCAN's step to a 4×4×1 mesh, which is −0.02 eV. The oxide's band edges are its bulk's in the same functional, lined up by the potential at its inner atoms. A glass's lie in the tails of its bands. The cell is neutral, so any charge on the defect comes from the electrodes, whose Fermi level sets it. Every value is for this cell's 8.0 × 10¹³ defects per cm², with no correction to a lone defect. Inside the oxide that density favours smaller charges, lowers a positive defect's levels and raises a negative one's. No value has vibrations or temperature.", "known_errors": "Against 10 measured barriers for electrons, in stacks with stoichiometric interfaces, HSE06 was 1.34 eV off on average (42% of their size), mostly too low. That failed our check, as it did no better between like cases than predicting no change. Against 8 measured barriers for electrons, in stacks with oxidised interfaces, HSE06 was 0.80 eV off on average (25% of their size), mostly too low. That failed our check, as it did no better between like cases than predicting no change. A defect's shift of the barrier had the measured sign in 9 of 9 cases in HSE06, as a median over sites, though 7 of those medians were under 0.1 eV. No formation energy or size of a shift was checked. Where this model's barriers differ from a real gate's, a defect inside the oxide can take another charge there, and its energy differs by about its charge times that. In r²SCAN, doubling the cell's area (at one k-point) lowered the formation energies of charged defects inside the oxide by 0.07 to 0.21 eV in HfO₂ (four cases, averaging 3.5% of their mean size) and by 0.4 to 0.5 eV in SiO₂ (three, 23%). It moved two in amorphous Al₂O₃ by −0.1 and +0.7 eV, the second of which had rebuilt the small cell's glass, and two at an interface by up to 0.06 eV. A harder search, from other random starts, agreed within 0.02 eV in 22 of 23 sampled cases, and lowered one O vacancy in a glass by 1.4 eV (23%). Both used only PET-MAD. Further starts from another learned potential lowered 5 of 50 cases by over 0.1 eV, by a median of 0.4 eV (19%) and up to 4.8, and the method says whether this case had those. No search annealed, so a lower form can still be missed, above all in a glass.", "notes": ["In r²SCAN the bonding also changed over 5 Å from the defect (Al226–O282), which is particular to this model, and the bands' shifts include that dipole. Atoms there moved by up to 1.9 Å, so in another cell the energy could differ by half an eV or more.", "The barrier's shift is this form's, and not the defect's in general. In r²SCAN another form is 0.04 eV higher, and at this cell's density shifts it by −0.22 eV instead of +0.31.", "The clean oxide has filled states of its own in its gap, 1.7 eV under the Fermi level in r²SCAN."], "conventions": "A formation energy exchanges atoms with O₂ molecules. Edges and peaks count from the Fermi level, and the near atoms' places from the defect, with z rising through the oxide from interface 1 to 2. The barrier runs from the Fermi level to the oxide's conduction edge. The bands' shift fades towards a far electrode because the two are shorted. The barrier's shift follows that of the bands back to the nearer interface, and a positive one raises the electrode's effective work function.", "agreement_of_the_functionals": {"formation_energy": "the same sign in all, with a spread of 0.94 eV, or 42% of its mean size", "shift_of_the_barrier": "the same sign in all, with a spread of 0.05 eV, or 16% of its mean size"}, "relaxed_structure": {"r²SCAN": {"bonds_angstrom": {"O316": {"Ta58": 2.0, "Ta87": 2.04, "Ta88": 2.12, "Ta81": 2.19}}, "new_bonds_between_host_atoms_angstrom": {"N80–Ta109": 2.0, "N80–Ta117": 2.18, "N80–Al216": 2.06}, "broken_bonds_angstrom": {"N55–Ta87": 3.05, "Ta58–N80": 5.7, "Ta65–N83": 2.92, "N80–Ta81": 3.74, "N80–Ta88": 4.09, "N80–Ta100": 5.0, "N106–Ta117": 2.98, "N107–Ta109": 4.49, "N107–Ta110": 3.8, "Al226–O282": 2.58}, "largest_move_of_a_host_atom_angstrom": {"within 5 Å": 3.77, "beyond": 1.89}, "near_atoms_angstrom": {"O316": [0.0, 0.0, 0.0], "Ta58": [-0.16, 0.5, -1.93], "Ta87": [0.36, -1.67, 1.11], "Ta88": [-1.96, 0.2, 0.76], "Ta81": [1.84, 0.92, 0.75], "N55": [-1.65, -1.94], "N53": [2.02, 0.78, -1.55], "N56": [-2.25, -0.01, -1.61], "N84": [-1.84, -2.01, 0.63], "Ta100": [-0.48, 2.69, 0.97], "N79": [2.56, -1.21, 0.74], "N68": [-0.45, 2.61, -1.3], "Ta110": [0.0, 0.6, 3.01], "Ta57": [2.37, -1.43, -1.39], "Ta66": [-1.66, -2.23, -1.48], "N98": [-2.69, 2.27, 0.58], "Ta71": [1.67, 2.94, -1.44]}}}, "other_minima_without_the_electronic_search": {"r²SCAN": [{"eV_higher": 0.04, "bonded_to": "six Ta"}, {"eV_higher": 0.08, "bonded_to": "five Ta"}, {"eV_higher": 0.16, "bonded_to": "four Ta"}, {"eV_higher": 0.35, "bonded_to": "six Ta"}, {"eV_higher": 0.4, "bonded_to": "six Ta"}, {"eV_higher": 1.29, "bonded_to": "four Ta"}, {"eV_higher": 2.19, "bonded_to": "four Ta"}, {"eV_higher": 2.28, "bonded_to": "four Ta"}]}, "electrons": {"HSE06": {"oxide_edges_nearest_the_defect_in_the_clean_stack_eV": {"valence": -4.77}, "bader_charges": {"O316": -1.37, "Ta58": 1.99, "Ta87": 1.6, "Ta88": 1.65, "Ta81": 1.54}, "their_changes_from_the_clean_stack": {"Ta58": 0.19, "Ta87": 0.1, "Ta88": -0.1, "Ta81": -0.27}, "spin_on_the_near_atoms_muB": 0.0, "shift_of_the_oxide's_bands_eV_by_distance_from_that_interface": {"4 Å": 0.22, "7 Å": 0.25, "9 Å": 0.17, "11 Å": 0.14, "14 Å": 0.11}}, "LAK": {"oxide_edges_nearest_the_defect_in_the_clean_stack_eV": {"valence": -4.11}, "bader_charges": {"O316": -1.37, "Ta58": 2.04, "Ta87": 1.66, "Ta88": 1.7, "Ta81": 1.58}, "their_changes_from_the_clean_stack": {"Ta58": 0.19, "Ta87": 0.09, "Ta88": -0.13, "Ta81": -0.3}, "spin_on_the_near_atoms_muB": 0.0, "shift_of_the_oxide's_bands_eV_by_distance_from_that_interface": {"4 Å": 0.22, "7 Å": 0.24, "9 Å": 0.17, "11 Å": 0.14, "14 Å": 0.11}}, "r²SCAN": {"oxide_edges_nearest_the_defect_in_the_clean_stack_eV": {"valence": -3.94}, "bader_charges": {"O316": -1.34, "Ta58": 1.96, "Ta87": 1.58, "Ta88": 1.64, "Ta81": 1.54}, "their_changes_from_the_clean_stack": {"Ta58": 0.19, "Ta87": 0.09, "Ta88": -0.09, "Ta81": -0.25}, "spin_on_the_near_atoms_muB": 0.0, "shift_of_the_oxide's_bands_eV_by_distance_from_that_interface": {"4 Å": 0.21, "7 Å": 0.24, "9 Å": 0.16, "11 Å": 0.14, "14 Å": 0.11}}, "PBEsol": {"oxide_edges_nearest_the_defect_in_the_clean_stack_eV": {"valence": -3.54, "conduction": 0.08}, "bader_charges": {"O316": -1.29, "Ta58": 1.85, "Ta87": 1.5, "Ta88": 1.58, "Ta81": 1.49}, "their_changes_from_the_clean_stack": {"Ta58": 0.17, "Ta87": 0.09, "Ta88": -0.07, "Ta81": -0.2}, "spin_on_the_near_atoms_muB": 0.0, "shift_of_the_oxide's_bands_eV_by_distance_from_that_interface": {"4 Å": 0.19, "7 Å": 0.21, "9 Å": 0.14, "11 Å": 0.12, "14 Å": 0.09}}}, "run_times": ["survey of an interstitial's places with the learned potential PET-MAD (316 atoms): 207 s on 16 vCPUs (AMD EPYC).", "search of the defect's forms with the learned potential PET-MAD (316 atoms): 655 s on 16 vCPUs (Intel Xeon).", "relaxation with r²SCAN, 10 runs (315 to 316 atoms): 122 to 2,051 s each on 16 vCPUs (AMD EPYC, AMD EPYC 9755, AMD EPYC 9R45, Intel Xeon, Intel Xeon 6975P-C).", "single point with r²SCAN, 3 runs (315 to 316 atoms): 349 to 3,450 s each on 32 vCPUs (AMD EPYC, Intel Xeon).", "relaxations with a learned potential, and not DFT (316 atoms): 17 s on one shared H100.", "single point with r²SCAN (316 atoms): 21 s on one H100.", "relaxation with r²SCAN (315 atoms): 25 s on one H100.", "single point with HSE06 (315 atoms): 207 s on one H200.", "single point with HSE06 (316 atoms): 342 s on one H100.", "single point with LAK (315 atoms): 772 s on 32 vCPUs (AMD EPYC).", "single point with LAK (316 atoms): 109 s on one H100.", "single point with PBEsol (315 atoms): 414 s on 32 vCPUs (AMD EPYC).", "single point with PBEsol (316 atoms): 36 s on one H100."]}